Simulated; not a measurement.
{"formula": "Hf5Zr2N2", "space_group": "C2/m", "property": "optical response and colour of a metal", "method": {"name": "r²SCAN", "program": "dft", "known_error": "In our tests on 21 metals, its reflectance near 633 nm missed the measured one by 4 percentage points in the median, but by 19 to 28 in copper, TiN and AuAl₂, and in an earlier test by 38 in VN."}, "notes": ["The spectrum is that of independent particles, without local fields or spin–orbit coupling. The free electrons' damping isn't calculated, but taken as 0.1 eV. The transitions between bands are smeared by 0.1 eV, and their lifetimes, which would smooth peaks and dips, are left out.", "A reflectance is a flat surface's at normal incidence, and the colour is that of its mirror reflection in daylight. They and ε are means over polarisations. The film is free-standing and has that mean ε, and the sunlight is AM1.5G. The sphere is far smaller than the wavelength, and a value for a range is a mean over photon energy.", "The lowest plasmon is taken as the first energy at which ε₁ rises through zero with an ε₂ under 2, or under 5 if that zero is sharp. The strongest peak of energy loss can lie far higher. Over 8 eV ε₁ often grazes zero, so the plasmon can be many eV wide, and another zero could have counted. Its energy hasn't been tested against measurement."], "values": {"unscreened_plasma_energy_of_free_electrons_eV": 2.56, "least_unscreened_plasma_energy_over_polarisations_eV": 2.24, "polarisation_of_plasmon_and_onset": "in the direction in which the crystal conducts best", "lowest_plasmon_eV": 17.23, "interband_onset_eV": null, "reflectance_percent": {"450 nm": 48, "550 nm": 53, "633 nm": 56, "650 nm": 55}, "permittivity_at_633_nm": {"ε1": -1.4, "ε2": 21}, "interband_ε2": {"0.5 eV": 77, "0.75 eV": 45, "1 eV": 30, "1.25 eV": 26, "1.5 eV": 23, "2 eV": 20, "3 eV": 12, "5 eV": 7.2}, "plasmonic_quality_−ε1/ε2_at_633_nm": 0.07, "colour_CIELAB": {"L*": 78, "a*": 0, "b*": 5, "C*": 5}, "sunlight_absorbed_by_an_opaque_piece_percent": 43, "daylight_through_a_10_nm_film_percent": 26, "width_of_hyperbolic_range_eV": 0.0, "absorption_of_a_small_sphere_in_water_um2_per_um3": {"400 to 700 nm": 17, "700 to 1350 nm": 5.6}, "mean_interband_ε2_from_800_to_2500_nm": 36}, "structure": {"cell": {"a": 10.265, "b": 4.438, "c": 7.252, "beta": 98.11}, "sites": [["Hf", "2a", 0, 0, 0], ["Hf", "4i", 0.1414, 0, 0.4185], ["Hf", "4i", 0.2836, 0, 0.8657], ["Zr", "4i", 0.4213, 0, 0.2953], ["N", "4i", 0.2091, 0, 0.1398]], "relaxed_in": "r²SCAN", "starting_structure": "a calculated one from the Alexandria database"}, "ground_state": {"method": "r²SCAN", "program": "dft", "energy_above_hull_meV_per_atom": 99, "magnetic_order": "none"}, "notes_on_the_results": {"notes": ["The DFT code found the electrons' ground state again for the spectrum, with its own PAW datasets, at the structure that an earlier build had relaxed. The spectrum's ε₁ includes, at each photon energy, the part from the empty bands above those that are summed, and from the atoms' cores where their datasets allow that.", "The free electrons' plasma energy is 2.56 eV (2.8 perpendicular to the bc plane, 2.6 along c and 2.2 along b). The plasmon is given for light polarised in the direction in which the crystal conducts best. That polarisation's ε₁ first rises through zero at 2.93 eV, but with an ε₂ of 10 that is too damped to count as a plasmon. The lowest zero that is sharp, or has little loss, is the plasmon at 17.23 eV.", "For light polarised in the direction in which the crystal conducts best, the ε₂ of the transitions between bands is already over 1 at 0.3 eV, the lowest energy that is looked at, so no onset is given. A clear window, in which it stays under 1 just above the plasmon, is looked for only where the plasmon lies under 5 eV.", "At 633 nm, depending on the polarisation, the reflectance runs from 53 to 58%, a contrast of 5 points.", "The absorption of a small sphere of it in water has no strong, clear peak between 0.5 and 5 eV, but rises to 58 μm² per μm³ by 5 eV. The sphere's plasmon needs ε₁ near −3.5 and a small ε₂.", "From 5.63 eV to 7.14 eV, ε₁ is negative for one polarisation and positive for another, and that is the widest of several such stretches. But to count as hyperbolic it has to be larger in size than ε₂ in both, and no such range is 0.05 eV wide. Within that stretch it comes nearest at 6.18 eV, where ε is −1.1 + 7.3i along b and 1.1 + 7.4i at 8° from a."]}, "run_times": {"this_property": ["r²SCAN single point with independent-particle optics (9 atoms, 400 k-points, 85 empty bands, k·p interpolation between 200 of the k-points): 94 s on 16 vCPUs (Intel Xeon)."]}}